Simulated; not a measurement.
{"formula": "V6FeSi", "space_group": "Pm-3", "property": "altermagnetism and spin splitting", "method": {"name": "r²SCAN", "program": "dft", "known_error": "Its classing of a given order agreed with a second analysis for all 137 antiferromagnets in our tests, so it is as sure as the calculated order and structure."}, "notes": ["In the calculated order, spins are opposed in all of the Fe–Fe pairs at 4.65 Å and in none at 6.58 Å. The real crystal's pattern can be another.", "The remaining notes are on the crystal's structure and ground state.", "r²SCAN puts the magnetic metals Cr, Fe and Co too low in energy beside many of their compounds, so one that has been made can seem unstable, most of all where that element is among its competing phases.", "r²SCAN can give a metal moments that are too large, or that the real one lacks, and can choose the wrong order."], "structure": {"cell": {"a": 4.655}, "sites": [["V", "6f", 0.2461, 0, 0.5], ["Fe", "1a", 0, 0, 0], ["Si", "1b", 0.5, 0.5, 0.5]], "relaxed_in": "r²SCAN", "starting_structure": "a guess, made by putting other elements into a known structure and scaling its cell"}, "values": {"is_altermagnet": false, "largest_spin_moment_within_a_sphere_μB": 1.51}, "ground_state": {"method": "r²SCAN", "program": "dft", "energy_above_hull_meV_per_atom": 17, "magnetic_order": "antiferromagnetic"}, "notes_on_the_results": {"notes": ["It isn't an altermagnet, since a translation takes one spin's atoms to the other's, which makes the two spins' bands the same at every k-point. None of the orders that were searched is one."]}}